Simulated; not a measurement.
{"material": "amorphous SiO₂/largely crystalline HfO₂ with an oxide layer of 50% Sn and 50% W, at 10.9×10¹⁴ cations/cm²", "family": "thinner and thicker dipole layers between amorphous silica and largely crystalline hafnia", "design": {"dopant": "W", "codopant": "Sn", "share": 50, "cations": 12}, "added_cations_1e14_per_cm2": {"Sn": 5.44, "W": 5.44}, "method": "Learned potentials made this structure. NEP89 quenched the two films, and PET-MAD relaxed them, and then, with every mass set to 25 u, melted the middle of the stack at 5000 K, held it at 3200 K for 4.5 ps, cooled it to 1400 K in 9 ps and then to 100 K, and relaxed it. r²SCAN at 500 eV (PAW, Γ point, dipole correction) then relaxed it for up to 12 steps, towards 0.12 eV/Å. Atoms tagged 0 stayed where the potentials put them, and those tagged 2 moved as one body. The undoped stacks' and crystalline oxides' values were calculated beforehand in the DFT code, with the same PAW files. A threshold shift is the vacuum step of a blank, which is the same stack with a layer of HfO₂, less this stack's. The blank's layer has as many cations as this one. What HSE06 adds to the blank is taken from a blank with eight. No cell was tested for whether bonds still join the silica to the hafnia.", "check_against_measurements": "At this dose the method failed its check. With La, Al and Y, mean shifts from the blank were 0.37 V off, where predicting no shift gives 0.29, though the three came out in the measured order. From the stack with no layer, which wasn't the check's zero, they were 0.20 V off. The measured values were interpolated or scaled from other doses, and the other elements and quantities are unchecked at this one. No measured shift was compared for Sn. No measured shift was compared for W.", "limits": "There is no silicon channel, gate metal or fixed charge, and the layer was put at the interface by hand. The potentials have no explicit long-range electrostatics. PET-MAD's energies favour large dipoles more than r²SCAN's do, so it probably exaggerates differences between layers. The slab's free faces can set its gap. The melt's height is fixed by an assumed volume for each oxide, which the added thickness mostly repeats.", "note": "This is one small glass. Its step scatters from glass to glass by 0.6 to 1.2 V, depending on the layer, so only the mean of many is a prediction. A state's shares are as the DFT code divides it among the atoms, and another division would give other shares.", "zero_of_the_shifts": "The blank only adds HfO₂ to HfO₂, which should shift nothing, yet its vacuum step lies 0.41 ± 0.05 V from that of the stack with no layer, for an unknown cause. So the zero of these shifts is unsure by about that much, and those from the blank were mostly more negative than the measured ones.", "threshold_shift_of_all_cells_V": {"mean": -0.424, "standard_error": 0.084, "cells": 115, "mean_from_the_stack_with_no_layer": -0.031}, "r2SCAN": {"vacuum_step_hafnia_less_silica_eV": -2.283, "slab_gap_eV": 2.621, "highest_filled_state_shares": {"O": 0.95, "Si": 0.0, "Hf": 0.02, "Sn": 0.02, "W": 0.01}, "lowest_empty_state_shares": {"O": 0.44, "Si": 0.0, "Hf": 0.07, "Sn": 0.1, "W": 0.38}, "threshold_shift_V": 1.538, "largest_force_left_eV_per_angstrom": 0.105, "dopants": {"Sn": {"effective_coordination_number": 4.67, "oxygen_bond_angstrom": 2.0, "share_of_its_oxygens_on_Si": 0.28, "share_of_its_oxygens_on_Hf": 0.55}, "W": {"effective_coordination_number": 4.4, "oxygen_bond_angstrom": 1.819, "share_of_its_oxygens_on_Si": 0.15, "share_of_its_oxygens_on_Hf": 0.52}}, "Si_O_Si_bridges": 42, "oxygens_on_one_Si": 12, "O_O_bonds": 0}, "structure_from_the_learned_potentials": {"cell_angstrom": [10.5, 10.5, 32.0], "elements": "O O O Si O Si O Si O O O Si Si O Si O Si O O Si O O O Si Si O O O Si Si O Si O Si O Si O Si O Si O O Si O Si O O O O Si O O O O O O O O O O Si O Si O Si O O O O O Si O Hf Hf O Hf O O O O O O Hf O Hf Hf O Hf O Hf O O O O O Hf Hf Hf O O Hf O Hf O O O O Hf Hf O O O Hf O O O Hf O O Hf O O O Hf O O O O O O Hf O Hf O O O Hf O O Hf O O Hf O Sn O W O O O W O O O Sn O Sn O O W O O O O O O O W Sn O O Sn O O W O O O O W O O O Sn O O", "tags": "111010011010001111101001000000111001010101100100101101010011110010001110222112122122121111221112111212121121212122121122212221212111212212121221111111111111111111111111111111111111111111", "positions_angstrom": [[2.485, 5.859, 10.07], [6.307, 0.073, 11.82], [4.611, 0.81, 10.016], [3.048, 6.274, 8.604], [6.208, 6.381, 10.184], [3.704, 4.766, 6.139], [3.866, 1.414, 7.649], [5.588, 9.127, 11.572], [1.735, 10.339, 12.642], [5.513, 8.206, 5.524], [8.452, 6.89, 11.76], [8.765, 9.824, 6.457], [5.03, 0.634, 8.466], [2.208, 0.648, 5.7], [2.551, 9.347, 11.652], [6.134, 7.81, 12.352], [5.672, 7.485, 9.128], [8.147, 8.547, 9.747], [8.95, 1.769, 9.813], [8.962, 6.721, 6.648], [7.047, 0.791, 14.362], [8.94, 5.704, 7.928], [10.147, 10.12, 5.612], [1.43, 6.516, 11.123], [7.987, 1.631, 8.443], [7.657, 6.452, 5.677], [0.04, 3.918, 9.085], [5.44, 9.821, 7.575], [5.764, 9.775, 5.968], [8.961, 4.293, 8.724], [4.086, 9.365, 12.081], [6.878, 6.525, 11.666], [1.047, 1.45, 9.305], [3.611, 1.467, 6.049], [2.461, 5.691, 5.536], [6.794, 1.972, 15.431], [8.666, 0.412, 7.647], [9.978, 2.766, 12.949], [1.766, 6.825, 7.783], [1.122, 10.325, 9.263], [6.324, 6.992, 7.722], [8.159, 4.357, 10.148], [5.412, 1.366, 11.331], [6.371, 1.542, 8.516], [6.106, 6.777, 6.116], [10.234, 1.239, 13.652], [8.414, 3.063, 7.794], [5.112, 5.533, 5.713], [2.408, 9.786, 10.086], [1.471, 6.856, 6.174], [5.718, 8.877, 9.973], [10.402, 9.747, 10.138], [4.819, 0.511, 5.372], [0.95, 5.483, 12.237], [8.879, 8.308, 7.053], [6.357, 2.649, 11.061], [3.632, 4.993, 7.759], [3.628, 3.132, 5.726], [2.046, 7.834, 11.839], [0.282, 2.716, 11.531], [1.328, 0.646, 13.973], [3.208, 4.652, 13.912], [1.202, 9.896, 6.119], [1.726, 8.403, 5.639], [7.444, 3.754, 11.487], [1.096, 9.805, 7.723], [4.09, 7.516, 8.802], [7.354, 10.024, 5.64], [8.44, 3.038, 12.555], [6.735, 5.014, 12.261], [10.469, 2.471, 9.943], [10.402, 6.494, 5.906], [4.128, 9.344, 26.194], [9.385, 9.339, 26.206], [5.275, 0.591, 26.628], [9.403, 8.409, 19.21], [6.466, 2.605, 20.776], [0.349, 2.339, 24.809], [1.49, 3.928, 22.972], [5.6, 5.843, 24.809], [5.271, 4.094, 26.623], [1.048, 6.155, 20.503], [4.124, 5.84, 26.193], [8.131, 2.339, 24.623], [1.202, 7.162, 16.742], [1.466, 0.591, 25.091], [7.118, 4.08, 22.967], [9.706, 5.323, 19.962], [9.282, 0.754, 22.2], [10.104, 2.3, 19.37], [0.352, 9.341, 24.811], [8.126, 5.843, 24.622], [10.166, 0.164, 19.387], [2.128, 9.426, 20.675], [3.728, 0.614, 21.482], [1.461, 7.59, 25.087], [2.514, 2.247, 22.437], [0.411, 10.456, 21.267], [10.13, 6.679, 18.527], [2.835, 0.596, 26.566], [5.805, 7.737, 20.546], [0.028, 7.585, 26.621], [1.382, 5.869, 22.447], [5.27, 7.591, 26.624], [9.72, 8.799, 21.302], [6.866, 0.614, 22.929], [8.089, 0.591, 26.584], [7.897, 5.904, 22.441], [4.125, 2.34, 26.196], [1.173, 1.838, 20.842], [2.874, 5.837, 24.604], [2.346, 0.368, 18.367], [1.462, 4.089, 25.088], [2.88, 9.352, 24.606], [6.053, 7.4, 16.369], [5.606, 9.344, 24.814], [7.889, 2.318, 22.27], [4.8, 1.305, 19.157], [2.831, 4.092, 26.562], [9.383, 2.337, 26.206], [0.346, 5.838, 24.806], [6.381, 3.752, 18.379], [8.086, 7.592, 26.579], [6.716, 4.092, 25.105], [0.028, 4.088, 26.623], [7.968, 8.27, 17.847], [2.878, 2.339, 24.605], [4.529, 9.135, 19.361], [2.832, 7.593, 26.556], [8.249, 6.616, 20.4], [8.015, 9.533, 22.359], [6.411, 1.394, 16.962], [9.38, 5.837, 26.205], [7.715, 8.349, 14.675], [8.085, 4.09, 26.579], [8.135, 9.349, 24.623], [9.554, 3.946, 16.427], [0.032, 0.588, 26.626], [1.687, 7.763, 22.989], [6.72, 0.592, 25.108], [4.61, 8.25, 21.998], [5.605, 2.341, 24.815], [6.715, 7.592, 25.106], [9.84, 7.671, 15.958], [0.391, 0.157, 17.022], [0.502, 8.856, 17.871], [2.454, 5.054, 19.623], [1.086, 3.922, 19.398], [8.239, 5.626, 16.16], [1.692, 7.091, 14.841], [9.348, 8.379, 10.93], [5.486, 2.808, 14.997], [4.182, 3.177, 22.421], [4.265, 1.825, 12.343], [8.623, 10.142, 14.258], [2.217, 1.927, 14.33], [3.052, 9.256, 22.533], [9.17, 3.343, 20.945], [9.118, 9.418, 12.472], [8.094, 7.427, 16.186], [0.086, 2.129, 17.342], [3.216, 7.969, 16.812], [1.239, 10.215, 15.277], [1.665, 0.369, 22.986], [9.114, 10.422, 16.133], [9.854, 5.631, 22.206], [0.114, 7.114, 10.336], [3.518, 0.036, 19.651], [3.885, 2.87, 13.922], [10.431, 3.786, 14.146], [4.288, 5.284, 16.532], [5.17, 4.127, 21.099], [5.124, 6.666, 18.952], [2.475, 6.151, 18.243], [6.468, 2.079, 18.679], [9.257, 4.04, 18.411], [8.106, 2.875, 15.632], [7.199, 7.702, 22.935], [8.137, 1.589, 19.078], [4.568, 6.832, 17.19], [3.167, 5.502, 21.326], [3.902, 3.952, 19.505], [6.05, 5.83, 21.376], [1.371, 5.294, 14.167], [0.672, 5.149, 16.208], [7.192, 9.178, 20.574]]}, "structure_after_r2SCAN": {"cell_angstrom": [10.5, 10.5, 32.0], "elements": "O O O Si O Si O Si O O O Si Si O Si O Si O O Si O O O Si Si O O O Si Si O Si O Si O Si O Si O Si O O Si O Si O O O O Si O O O O O O O O O O Si O Si O Si O O O O O Si O Hf Hf O Hf O O O O O O Hf O Hf Hf O Hf O Hf O O O O O Hf Hf Hf O O Hf O Hf O O O O Hf Hf O O O Hf O O O Hf O O Hf O O O Hf O O O O O O Hf O Hf O O O Hf O O Hf O O Hf O Sn O W O O O W O O O Sn O Sn O O W O O O O O O O W Sn O O Sn O O W O O O O W O O O Sn O O", "tags": "111010011010001111101001000000111001010101100100101101010011110010001110222112122122121111221112111212121121212122121122212221212111212212121221111111111111111111111111111111111111111111", "positions_angstrom": [[2.479, 5.855, 10.066], [6.266, -0.038, 11.839], [4.619, 0.743, 10.015], [3.048, 6.274, 8.604], [6.177, 6.296, 10.159], [3.704, 4.766, 6.139], [3.866, 1.414, 7.649], [5.561, 9.014, 11.577], [1.774, 10.364, 12.538], [5.513, 8.206, 5.524], [8.435, 6.861, 11.665], [8.765, 9.824, 6.457], [5.03, 0.634, 8.466], [2.208, 0.648, 5.7], [2.523, 9.294, 11.581], [6.102, 7.69, 12.346], [5.668, 7.436, 9.126], [8.159, 8.557, 9.648], [8.963, 1.754, 9.805], [8.962, 6.721, 6.648], [7.03, 0.707, 14.229], [8.94, 5.704, 7.928], [10.147, 10.12, 5.612], [1.333, 6.494, 11.022], [7.987, 1.631, 8.443], [7.657, 6.452, 5.677], [0.04, 3.918, 9.085], [5.44, 9.821, 7.575], [5.764, 9.775, 5.968], [8.961, 4.293, 8.724], [4.041, 9.179, 12.05], [6.873, 6.444, 11.627], [1.064, 1.442, 9.268], [3.611, 1.467, 6.049], [2.461, 5.691, 5.536], [6.768, 1.874, 15.298], [8.666, 0.412, 7.647], [9.976, 2.669, 12.869], [1.766, 6.825, 7.783], [1.141, 10.319, 9.247], [6.324, 6.992, 7.722], [8.141, 4.314, 10.142], [5.408, 1.27, 11.34], [6.371, 1.542, 8.516], [6.106, 6.777, 6.116], [10.25, 1.165, 13.587], [8.414, 3.063, 7.794], [5.112, 5.533, 5.713], [2.444, 9.764, 10.026], [1.471, 6.856, 6.174], [5.759, 8.807, 9.985], [10.434, 9.727, 10.13], [4.819, 0.511, 5.372], [0.792, 5.476, 12.124], [8.879, 8.308, 7.053], [6.336, 2.567, 11.082], [3.632, 4.993, 7.759], [3.628, 3.132, 5.726], [1.845, 7.848, 11.761], [0.318, 2.664, 11.49], [1.356, 0.605, 13.887], [3.156, 4.558, 13.562], [1.202, 9.896, 6.119], [1.726, 8.403, 5.639], [7.432, 3.679, 11.465], [1.096, 9.805, 7.723], [4.09, 7.516, 8.802], [7.354, 10.024, 5.64], [8.44, 2.933, 12.502], [6.755, 4.943, 12.255], [10.482, 2.453, 9.901], [10.402, 6.494, 5.906], [4.17, 9.159, 25.911], [9.427, 9.154, 25.923], [5.317, 0.406, 26.345], [9.351, 8.347, 18.945], [6.424, 2.568, 20.512], [0.391, 2.154, 24.526], [1.508, 3.75, 22.697], [5.642, 5.658, 24.526], [5.313, 3.909, 26.34], [1.115, 5.999, 20.232], [4.166, 5.656, 25.91], [8.173, 2.154, 24.34], [1.206, 7.107, 16.501], [1.508, 0.406, 24.808], [7.128, 3.91, 22.715], [9.702, 5.241, 19.692], [9.286, 0.604, 21.887], [10.063, 2.193, 19.132], [0.394, 9.156, 24.528], [8.168, 5.658, 24.339], [10.136, 0.043, 19.122], [2.148, 9.266, 20.373], [3.758, 0.404, 21.242], [1.503, 7.405, 24.804], [2.517, 2.065, 22.163], [0.428, 10.308, 20.984], [10.116, 6.612, 18.321], [2.877, 0.411, 26.284], [5.857, 7.56, 20.217], [0.07, 7.4, 26.338], [1.413, 5.69, 22.174], [5.313, 7.406, 26.342], [9.762, 8.643, 21.032], [6.885, 0.436, 22.638], [8.131, 0.406, 26.302], [7.911, 5.726, 22.167], [4.168, 2.156, 25.913], [1.195, 1.687, 20.56], [2.916, 5.653, 24.321], [2.373, 0.204, 18.083], [1.504, 3.904, 24.806], [2.922, 9.167, 24.323], [6.047, 7.087, 16.08], [5.648, 9.159, 24.531], [7.868, 2.169, 21.966], [4.746, 1.237, 18.951], [2.873, 3.907, 26.279], [9.425, 2.152, 25.923], [0.388, 5.653, 24.523], [6.403, 3.645, 18.049], [8.128, 7.407, 26.296], [6.758, 3.907, 24.822], [0.07, 3.903, 26.34], [7.904, 8.106, 17.598], [2.92, 2.154, 24.322], [4.606, 9.023, 19.06], [2.874, 7.408, 26.274], [8.175, 6.441, 20.143], [8.044, 9.368, 22.071], [6.373, 1.224, 16.793], [9.422, 5.652, 25.922], [7.665, 8.3, 14.507], [8.127, 3.905, 26.296], [8.177, 9.164, 24.34], [9.562, 3.855, 16.188], [0.074, 0.403, 26.343], [1.741, 7.586, 22.704], [6.762, 0.407, 24.825], [4.649, 8.081, 21.67], [5.647, 2.156, 24.532], [6.758, 7.407, 24.823], [9.817, 7.566, 15.729], [0.424, 0.071, 16.855], [0.485, 8.751, 17.648], [2.444, 4.906, 19.309], [1.093, 3.773, 19.1], [8.283, 5.485, 15.877], [1.686, 7.031, 14.616], [9.35, 8.335, 10.824], [5.478, 2.758, 14.911], [4.203, 2.951, 22.158], [4.243, 1.686, 12.35], [8.617, 10.084, 14.135], [2.202, 1.897, 14.329], [3.087, 9.077, 22.223], [9.168, 3.231, 20.73], [9.13, 9.358, 12.387], [8.076, 7.289, 15.935], [0.109, 2.038, 17.142], [3.263, 7.86, 16.564], [1.295, 10.107, 15.143], [1.666, 0.187, 22.707], [9.137, 10.326, 15.998], [9.883, 5.53, 21.913], [0.05, 7.042, 10.156], [3.543, -0.118, 19.374], [3.869, 2.818, 13.853], [10.421, 3.699, 14.059], [4.118, 5.112, 16.22], [5.076, 4.044, 20.874], [5.088, 6.492, 18.68], [2.462, 6.053, 17.974], [6.435, 1.999, 18.465], [9.25, 3.94, 18.195], [8.098, 2.737, 15.528], [7.244, 7.53, 22.663], [8.098, 1.49, 18.905], [4.532, 6.631, 16.9], [3.2, 5.288, 21.061], [3.922, 3.846, 19.206], [6.032, 5.692, 21.153], [1.362, 5.217, 13.991], [0.686, 5.1, 16.027], [7.272, 9.008, 20.263]]}, "run_times": ["melt and quench of 2 cells with the learned potential PET-MAD, 64 runs (186 atoms): 2,515 to 9,291 s each on 4 vCPUs (AMD EPYC, Intel Xeon).", "r²SCAN relaxation, 127 runs (186 atoms): 167 to 864 s each on 16 vCPUs (AMD EPYC, Intel Xeon).", "HSE06 single point, 4 runs (186 atoms): 613 to 890 s each on 16 vCPUs (AMD EPYC)."]}